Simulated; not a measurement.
{"what": "Modifying a surface, as before an etch: added O, on 4H-SiC(000-1), with one H on each top C atom", "coverage": "2 O atoms in the cell, which is 2.0 per nm², or 1/6 for each (1×1) cell of the unreconstructed face", "series": "The coverage changes, through 1, 2, 6, 12 and 24 in the cell.", "method": "Plane-wave PAW DFT in our DFT code, with a smooth cutoff centred on 570 eV, a Γ-centred 3×3 mesh, a dipole correction, and Gaussian smearing of 0.02 eV, extrapolated to zero. Slabs and gases were relaxed in r²SCAN+rVV10. RPBE, rev-vdW-DF2 and HSE06 are single points on the r²SCAN+rVV10 structures and lattice, and of those only rev-vdW-DF2 has dispersion. The cell keeps the untreated lattice, so a modified layer can be strained. Energies have no zero-point, thermal or spin–orbit terms, and none is a barrier. Each slab's energy had a search for lower electronic states, spin-polarised ones included (a lighter one in HSE06). Each gas is the lowest of a few shapes, in each functional's own lowest spin, which needn't be the measured ground state.", "starting_surface": "C₄₈H₂₄Si₄₈, over 98.3 Å². The slab was cut from the bulk crystal, with 4 bilayers and an H-capped back. The lowest bilayer and its H are held. It ends on a hexagonally stacked bilayer, which is one of this polytype's two sorts of terrace.", "search": "Basin hopping with short anneals, on the learned potentials PET-MAD-XS and PET-MAD-S (1.6), which have no spin, tried 4,844 structures, with the added atoms on the surface, in its bonds and beneath it. The lowest structures at a neighbouring coverage (after a further search) were also tried here, first on a learned potential. The surface's own atoms could move, but none was added or lost. A structure didn't count if a molecule had come off, if two like added atoms had bonded, if one lay among the held atoms, or if it stood over 6 Å above the starting top. DFT calculated 5 of them and relaxed 1, with PET-MAD-S choosing the optimiser's steps. The lowest in this cell needn't be the real surface's form, nor one that it can reach.", "known_errors": "This kind's check against measurements passed for structures, and missed for energies and levels. In r²SCAN+rVV10, 25 bond lengths of adatoms on metals, Si and Ge were off by a mean 1.3% (0.03 Å), and the commonest site was right in all 30 layers, though for I on Ni(100) the lowest structure was a rebuilt one, and not the measured overlayer. It overbound H, O, Cl and I on metals by a mean 12% of the bond to the free atom (0.41 eV in 14 cases, against a mark of 8%), and by 28% in the four with a halogen. On those 14, rev-vdW-DF2 erred by 12% and RPBE by 5%. They take the lowest calculated coverage, which can be below the measured one. In r²SCAN+rVV10, eight changes of a work function, ionisation energy or electron affinity were off by a mean 38% (0.51 eV, against a mark of 25%), and 11 of 12 measured signs were right. The largest error was 87% (2.6 eV), for O on diamond, where the search found a rebuilt layer that the real surface needn't have. No binding energy was checked on a semiconductor. Against nine measured enthalpies of reactions among main-group gases, the bare electronic energies were off by a mean 2% (0.16 eV) in r²SCAN+rVV10, 8% in RPBE, 5% in rev-vdW-DF2 and 2% in HSE06. Against four of tungsten's fluorides, which also lack spin–orbit coupling, r²SCAN+rVV10 overbound by a mean 7% (0.9 eV). Removal energies haven't been checked against measurements, and aren't etch rates. They can jump by several eV between coverages, with how well the hole heals. Of about 1,600 whose remaining atoms another calculation also reached, a fifth were over 10% lower with the rest in its lowest known form. RPBE's removal energies can be far below the others'. In one test each on Si, TiN and HfO₂, relaxing the slabs in RPBE at its own volume raised them by 1, 5 and 19% (up to 0.65 eV), which closed under a fifth of that difference. A second search, twice as hard and from another seed, ended over 0.05 eV a cell above or below the first in 3 of 78 plain overlayers, and in 33 of 76 rebuilt layers. Those 33 differed by a median 3% of the mean reaction energy (0.04 eV), and four by over 10%. On the same structures and one k-point, VASP differed from our DFT code by a mean 0.7% in both 173 reaction energies (0.01 eV) and 100 removal energies (0.03 eV). Lower structures can still have been missed. A rebuilt layer's shift of levels depends on the structure that its search ended in, which all the methods share. In 76 such layers a second search moved it by a mean 22% (0.24 eV) in r²SCAN+rVV10, and by up to 2 eV, with a change of sign. It moved 78 plain overlayers' shifts by a mean 4%, and seven of those by 0.05 to 0.5 eV.", "lowest_structure_in_r²SCAN+rVV10": "Back bonds broken in the cell: 3. Added atoms that lie beneath a neighbour: 0. Atoms other than H, N, O, S and halogens that lie over 1.2 Å from the starting places that they best match: 1 C (up to 3.2 Å; 1 lifted by over 1.5 Å, and at most 1.5). New bonds among the surface's own atoms: 1 C–C.", "reaction_energies_eV (negative is downhill)": [{"reaction": "1/2 O₂(g) → O(surface)", "mean_from_the_starting_surface": {"r²SCAN+rVV10": -2.12, "RPBE": -1.7, "rev-vdW-DF2": -2.12, "HSE06": -1.97}, "methods_on_its_sign": "they agree", "mean_from_1_to_2_in_the_cell": {"r²SCAN+rVV10": -2.43, "RPBE": -1.85, "rev-vdW-DF2": -2.35, "HSE06": -2.37}}, {"reaction": "O(g) → O(surface)", "mean_from_the_starting_surface": {"r²SCAN+rVV10": -4.95, "RPBE": -4.59, "rev-vdW-DF2": -5.2, "HSE06": -4.68}, "methods_on_its_sign": "they agree"}, {"reaction": "H₂O(g) → O(surface) + H₂(g)", "mean_from_the_starting_surface": {"r²SCAN+rVV10": 0.37, "RPBE": 0.67, "rev-vdW-DF2": 0.31, "HSE06": 0.65}, "methods_on_its_sign": "they agree"}], "taking_off_an_atom": {"about": "The energy to take one atom of the surface into the gas, alone or with ligands from within 5 Å. PET-MAD-S ranked up to 12 unlike atoms that have enough within that reach, mostly with only their own and the nearest others, and DFT relaxed what the easiest of those left behind. That had no further search, so each value is an upper bound on its reaction's energy in this cell. A lone atom was taken from a modified site. Bonds and moves are net changes, since a like atom can drop into the hole. Only these products were tried.", "from_this_surface": [{"leaves_as": "Si(g)", "its_unpaired_electrons_in_r²SCAN+rVV10": 2, "energy_eV": {"r²SCAN+rVV10": 9.51, "RPBE": 8.1, "rev-vdW-DF2": 8.93, "HSE06": 9.16}, "methods_on_the_sign": "they agree", "bonds_cut": {"C–Si": 3, "Si–O": 2}, "net_bonds_gained_by_the_rest": {"C–C": 1, "C–O": 1}, "atoms_tried": 2, "largest_move_of_the_rest_Å": 1.79}, {"leaves_as": "SiO(g)", "its_unpaired_electrons_in_r²SCAN+rVV10": 0, "energy_eV": {"r²SCAN+rVV10": 4.98, "RPBE": 3.44, "rev-vdW-DF2": 4.27, "HSE06": 4.73}, "methods_on_the_sign": "they agree", "bonds_cut": {"C–Si": 3, "Si–O": 1, "C–O": 1}, "net_bonds_gained_by_the_rest": {"C–C": 1}, "its_ligands": "It had 1 of its 1 ligand already.", "atoms_tried": 6, "largest_move_of_the_rest_Å": 1.8}, {"leaves_as": "CO₂(g)", "its_unpaired_electrons_in_r²SCAN+rVV10": 0, "energy_eV": {"r²SCAN+rVV10": 6.24, "RPBE": 4.64, "rev-vdW-DF2": 5.82, "HSE06": 5.88}, "methods_on_the_sign": "they agree", "bonds_cut": {"C–C": 1, "C–H": 2, "Si–O": 4}, "net_bonds_gained_by_the_rest": {"Si–Si": 1, "C–H": 2, "C–Si": -1}, "its_ligands": "It had 1 of its 2 ligands, and took 1 from other atoms.", "atoms_tried": 5, "largest_move_of_the_rest_Å": 1.52, "with_the_rest_in_its_lowest_known_form": {"about": "Another calculation reached a lower structure of the remaining atoms, by taking CH₄ off the surface with added H (4 in the cell). Getting there from this one may take several hops, which weren't calculated.", "energy_eV": {"r²SCAN+rVV10": 5.17, "RPBE": 3.51, "rev-vdW-DF2": 4.69, "HSE06": 4.91}}}], "from_the_starting_surface": [{"leaves_as": "Si(g)", "its_unpaired_electrons_in_r²SCAN+rVV10": 2, "energy_eV": {"r²SCAN+rVV10": 12.43, "RPBE": 11.65, "rev-vdW-DF2": 12.36, "HSE06": 12.65}, "methods_on_the_sign": "they agree", "bonds_cut": {"C–Si": 4}, "atoms_tried": 1, "largest_move_of_the_rest_Å": 0.59, "with_the_rest_in_its_lowest_known_form": {"about": "Another calculation reached a lower structure of the remaining atoms, by taking SiH₄ off the surface with added H (4 in the cell). Getting there from this one may take several hops, which weren't calculated.", "energy_eV": {"r²SCAN+rVV10": 11.87, "RPBE": 10.19, "rev-vdW-DF2": 10.94, "HSE06": 11.71}}}]}, "the_modified_layer": {"about": "All in r²SCAN+rVV10, as means over each group. For the surface's own atoms, two numbers are the values before and after the modification. Bonds are judged by distance. A back bond joins two of the starting surface's atoms, other than H and terminal groups, and counts as broken once it's 25% longer or another atom has gone into it. ICOHP (more negative for a stronger covalent bond, and not a bond energy) and the bond order ICOBI come from our DFT code's own, still provisional projection, and compare only between bonds of the same elements. Bader's charges are left out where their basins are in doubt. Löwdin's depend on the projection, and show only trends.", "added_atoms": [{"atoms": "1 O, bonded to 1 C and 1 Si", "height_over_those_Å": 0.82, "Bader_charge_e": -1.32, "Löwdin_charge_e": -0.63, "O–Si": {"length_Å": 1.783, "ICOHP_eV": -6.21, "ICOBI": 0.55}, "O–C": {"length_Å": 1.414, "ICOHP_eV": -11.6, "ICOBI": 0.98}}, {"atoms": "1 O, bonded to 3 Si", "height_over_those_Å": 0.26, "Bader_charge_e": -1.72, "Löwdin_charge_e": -0.72, "O–Si": {"length_Å": 1.812, "range_Å": [1.74, 1.92], "ICOHP_eV": -6.05, "ICOBI": 0.55}}], "lowest_and_highest_added_atom_over_the_starting_top_Å": [-1.37, 0.34], "mean_distance_to_the_nearest_like_added_atom_Å": {"O": 2.41}, "the_surface's_atoms": [{"atoms": "1 lifted C, bonded to 1 O of the added atoms", "rise_Å": 1.52, "Bader_charge_e": [-2.19, 0.57], "change_of_Löwdin_charge_e": 0.95, "back_bonds_an_atom": {"before": 3.0, "kept": 0.0, "broken": 3.0, "new": {"C": 1.0}}}, {"atoms": "2 Si, bonded to 1 O of the added atoms", "rise_Å": -0.07, "Bader_charge_e": [2.91, 3.0], "change_of_Löwdin_charge_e": 0.16, "back_bonds_an_atom": {"before": 4.0, "kept": 3.0, "broken": 1.0}, "kept_back_bonds": {"to": "C", "length_Å": [1.879, 1.853], "ICOHP_eV": [-7.16, -7.57], "ICOBI": [0.838, 0.867]}}, {"atoms": "1 Si, bonded to 2 O of the added atoms", "rise_Å": 0.32, "Bader_charge_e": [2.91, 2.97], "change_of_Löwdin_charge_e": 0.17, "back_bonds_an_atom": {"before": 4.0, "kept": 3.0, "broken": 1.0}, "kept_back_bonds": {"to": "C", "length_Å": [1.879, 1.954], "ICOHP_eV": [-7.16, -6.34], "ICOBI": [0.838, 0.739]}}], "broken_back_bonds_in_the_cell": 3}, "levels_eV": {"about": "The edges are the highest filled and lowest empty levels on the mesh, from the vacuum over the top face. The whole slab's are often states of its untreated back, so the upper half's take only levels with a third or more of their weight above about the starting slab's middle, and can jump by 1 eV or more as a level crosses that share. They are a thin slab's, which may be surface states, and aren't the bulk's ionisation energy or electron affinity.", "edges": {"r²SCAN+rVV10": {"before": {"whole_slab": [-4.09, -1.16], "upper_half": [-4.09, -1.16]}, "after": {"whole_slab": [-4.65, -1.72], "upper_half": [-4.65, -1.72]}}, "HSE06": {"before": {"whole_slab": [-4.46, -0.96], "upper_half": [-4.46, -0.96]}, "after": {"whole_slab": [-5.04, -1.53], "upper_half": [-5.2, -1.53]}}}, "rise_of_the_vacuum_level_over_the_held_atoms'_potential": {"r²SCAN+rVV10": 0.54, "RPBE": 0.52, "rev-vdW-DF2": 0.52, "HSE06": 0.55}}, "other_structures": {"others_that_r²SCAN+rVV10_relaxed_to_within_0.01_to_0.2_eV_a_cell": 0}, "structure": {"about": "Relaxed in r²SCAN+rVV10, in Cartesian Å, and without its 60 deepest atoms.", "cell": [[10.652, 0.0, 0.0], [-5.326, 9.225, 0.0], [0.0, 0.0, 30.0]], "added": ["O 4.14 1.13 13.08", "O 2.50 1.57 11.37"], "others": ["H -0.54 8.48 13.70", "H 6.04 0.51 13.70", "C 5.14 0.14 13.16", "H 5.39 3.22 12.76", "H -2.65 4.61 12.74", "H 2.69 7.68 12.74", "H 8.01 1.54 12.74", "H 5.34 6.15 12.74", "H 0.00 6.14 12.74", "H -2.65 7.77 12.73", "H 0.04 0.02 12.73", "H 2.66 4.54 12.73", "H 0.05 3.06 12.72", "C 5.34 3.11 11.66", "C 0.08 9.14 11.66", "C -2.65 4.62 11.64", "C 8.00 1.53 11.64", "C 2.70 7.66 11.64", "C 5.35 6.15 11.64", "C 0.01 6.13 11.64", "C -2.64 7.76 11.63", "C 0.03 0.02 11.63", "C 2.68 4.55 11.63", "C 0.02 3.06 11.62", "Si 4.42 1.50 11.36", "Si -3.53 6.17 11.04", "Si 1.79 6.13 11.04", "Si 7.10 3.07 11.04", "Si 4.47 7.68 11.04", "Si 1.81 9.20 11.04", "Si -0.88 4.61 11.03", "Si 4.46 4.61 11.03", "Si 9.76 1.54 11.03", "Si -0.86 7.68 11.03", "Si 1.76 0.01 10.98", "Si 1.75 3.09 10.96", "C 4.42 1.54 9.26", "C 7.10 3.07 9.15", "C -3.55 6.15 9.15", "C 1.78 9.22 9.15", "C 1.78 6.15 9.15", "C 4.44 4.62 9.15", "C 4.44 7.69 9.15", "C -0.89 4.61 9.15", "C -0.89 7.68 9.15", "C -0.88 1.54 9.14", "C -3.55 9.22 9.13", "C 1.77 3.09 9.12", "Si 5.31 0.02 8.56", "Si 5.31 3.05 8.56", "Si 2.69 1.54 8.53", "Si 7.99 4.61 8.52", "Si 2.66 7.69 8.52", "Si 7.99 1.54 8.52", "Si 5.33 6.15 8.52", "Si 0.00 6.15 8.52", "Si -2.66 7.68 8.51", "Si 2.67 4.62 8.51", "Si 5.32 9.22 8.51", "Si -0.01 3.08 8.50"]}, "run_times": ["r²SCAN+rVV10 relaxation of the starting surface in our DFT code, with other functionals' single points (120 atoms): 1,054 s on 16 vCPUs (Intel Xeon).", "r²SCAN+rVV10 relaxations of a gas in our DFT code, with other functionals' single points, 7 runs (1 to 3 atoms): 29 to 800 s each on 8 vCPUs (AMD EPYC).", "relaxations with the treatment undone, on the learned potential PET-MAD-S (1.6): 25 s on 16 vCPUs (AMD EPYC).", "r²SCAN+rVV10 relaxations of the surfaces that products leave behind, in our DFT code, with other functionals' single points, 2 runs (119 atoms): 2,658 to 9,281 s each on 16 vCPUs (Intel Xeon).", "HSE06 single points in our DFT code, from r²SCAN+rVV10's states, 2 runs (120 to 122 atoms): 54 to 104 s each on one H100.", "basin hopping on the learned potentials PET-MAD-XS and PET-MAD-S (1.6), 4 runs (122 atoms): 1,305 to 1,799 s each on 16 vCPUs (AMD EPYC, Intel Xeon).", "r²SCAN+rVV10 relaxations of a coverage's candidates in our DFT code, with other functionals' single points (122 atoms): 602 s on 16 vCPUs (AMD EPYC).", "relaxations with a learned potential, and not DFT (122 atoms): 1 s on one shared H100."]}